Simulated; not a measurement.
{"formula": "Li4Ba2GeSi", "space_group": "Pmm2", "property": "plasma frequency and Fermi velocity", "method": {"name": "r²SCAN", "program": "The DFT code and BoltzTraP2 26.3.1", "known_error": "In our tests on 28 metals, its plasma frequencies missed the measured ones by 13% in the median and were mostly too high, most of all in the magnets Fe and FeSn, at 1.7 and 2.6 times the measured."}, "notes": ["BoltzTraP2 interpolated the bands from 462 irreducible k-points. The sums over the Fermi surface are at 300 K, without spin–orbit coupling. The plasma frequency is Drude's, unscreened. All electrons are taken to have one mean free path λ, which isn't calculated. Correlations that make electrons heavier are left out."], "caution": "Some of these results are doubtful; see the notes after them.", "structure": {"cell": {"a": 4.678, "b": 6.729, "c": 6.327}, "sites": [["Li", "2g", 0, 0.1999, 0], ["Li", "2h", 0.5, 0.2989, 0.1768], ["Ba", "1a", 0, 0, 0.4946], ["Ba", "1d", 0.5, 0.5, 0.6838], ["Ge", "1b", 0, 0.5, 0.2826], ["Si", "1c", 0.5, 0, 0.8966]], "relaxed_in": "r²SCAN", "starting_structure": "a calculated one from the Open Quantum Materials Database"}, "values": {"plasma_frequency_eV": 0.8, "rms_fermi_velocity_1e5_m_per_s": 2.69, "resistivity_times_mean_free_path_1e-16_ohm_m2": 214, "lowest_plasma_frequency_eV": 0.64, "highest_plasma_frequency_eV": 0.99, "resistivity_times_mean_free_path_along_best_axis_1e-16_ohm_m2": 148, "resistivity_times_mean_free_path_along_worst_axis_1e-16_ohm_m2": 296}, "ground_state": {"method": "r²SCAN", "program": "dft", "energy_above_hull_meV_per_atom": 0, "magnetic_order": "none"}, "notes_on_the_results": {"notes": ["The plasma frequency is 0.99 eV along a, 0.74 along c and 0.64 along b, with a root mean square of 0.80. On their own k-mesh, these sums have 0.085 states per eV and atom at the Fermi level.", "The resistivity times λ is 148 × 10⁻¹⁶ Ω m² along a, 258 along c and 296 along b, with a harmonic mean of 214.", "In this method it has few carriers, whose number rests on a slight overlap of the bands, so these figures are only rough.", "The remaining notes are on the crystal's structure and ground state.", "The ground state's bands, in r²SCAN, touch or overlap only slightly, and that functional can close a real gap."]}, "run_times": {"this_property": ["r²SCAN single point with band energies (8 atoms, 240 k-points, bands at 72 k-points): 24 s on 4 vCPUs (Intel Xeon).", "r²SCAN single point with band energies, 4 runs (8 atoms, 240 k-points): from 10 s (bands at 176 k-points) to 18 s (bands at 462 k-points) on 16 vCPUs (Intel Xeon), summing to 58 s.", "BoltzTraP2, band interpolation and Boltzmann transport, 3 runs (8 atoms, 3 bands): from 3 s (72 irreducible k-points) to 4 s (462 irreducible k-points) on 4 vCPUs (AMD EPYC), summing to 10 s.", "Together these used 18 vCPU-minutes."]}}